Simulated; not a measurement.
{"formula": "K3La2SmTe6", "space_group": "C2/m", "property": "effective masses", "method": {"name": "r²SCAN+rVV10 without spin–orbit coupling or phonons, as the bare bands' conductivity masses, averaged over each edge's carriers at 300 K", "program": "Our DFT code and BoltzTraP2 26.3.1", "known_error": "We have no test with 4f electrons in the core, and in our tests against HSE06 with spin–orbit coupling, r²SCAN's mean masses were 8% off for the electrons of 12 semiconductors and 13% off for the holes of nine, which were mostly too light."}, "notes": ["A carrier's mass is the harmonic mean over directions.", "The distance to the next band is the least at one k-point, among the states within 0.1 eV of the edge.", "Spin–orbit coupling on its heavy atoms can change the masses markedly.", "Real 4f levels, which are left out, can lie within the gap, and then take the place of a band edge.", "Coordinates of k are in the reciprocal axes of the conventional cell.", "The remaining notes are on the crystal's structure and ground state.", "Sm is calculated as trivalent, with its 4f electrons held in the core, so their moment and levels are left out. Its PAW file is pslibrary's, regenerated with an added f projector that was set by agreement with VASP.", "Sm's empty 4f level may really lie below the conduction band, and narrow the gap.", "The gap in r²SCAN+rVV10 is typically 20 to 30% too narrow, by our tests.", "With spin–orbit coupling a gap in r²SCAN+rVV10 is usually too narrow, so it needn't be nearer the real one than the gap without.", "The ground state's values with spin–orbit coupling are our DFT code's without it, plus the changes that VASP finds in r²SCAN, since our DFT code can't add it with our PAW files that hold 4f electrons in the core."], "caution": "The crystal's structure or ground state is in some doubt; see the notes after the results.", "structure": {"cell": {"a": 8.025, "b": 13.901, "c": 8.519, "beta": 108.31}, "sites": [["K", "2a", 0, 0, 0], ["K", "4g", 0, 0.3315, 0], ["La", "4h", 0, 0.1664, 0.5], ["Sm", "2d", 0, 0.5, 0.5], ["Te", "4i", 0.2469, 0, 0.7193], ["Te", "8j", 0.2361, 0.3368, 0.7188]], "relaxed_in": "r²SCAN+rVV10", "starting_structure": "a calculated one from the Alexandria database"}, "values": {"electron_mass_mₑ": 0.55, "electron_masses_by_direction_mₑ": {"along b": 0.5, "along a": 0.51, "normal to the ab plane": 0.69}, "electron_density_of_states_mass_mₑ": 1.4, "effective_density_of_conduction_states_at_300_K_per_cm3": 4.1e+19, "conduction_bottom_at": "zone-boundary point k = (0, 1, 0)", "distance_to_the_next_conduction_band_eV": 0.23, "hole_mass_mₑ": 0.72, "hole_masses_by_direction_mₑ": {"along b": 0.53, "along a": 0.54, "normal to the ab plane": 2.3}, "hole_density_of_states_mass_mₑ": 1.3, "effective_density_of_valence_states_at_300_K_per_cm3": 3.6e+19, "valence_top_at": "Γ", "distance_to_the_next_valence_band_eV": 0.0}, "ground_state": {"method": "r²SCAN+rVV10", "program": "our DFT code", "energy_above_hull_meV_per_atom": 2, "magnetic_order_without_4f_moments": "none"}, "notes_on_the_results": {"notes": ["Two bands meet at the valence top, to within 5 meV.", "The remaining notes are on the crystal's structure and ground state.", "The ground state's band edges weren't searched for again with spin–orbit coupling, so its gap with that may be too wide."]}, "run_times": {"this_property": ["Our DFT code, r²SCAN+rVV10 single point with band energies, 6 runs (12 atoms, 3×3×3 k-mesh): from 16 s (bands at 39 k-points) to 53 s (bands at 320 k-points) on 16 vCPUs (Intel Xeon), summing to 3.4 min.", "BoltzTraP2, band interpolation and Boltzmann transport (12 atoms, 6 bands, 725 irreducible k-points): 23 s on 4 vCPUs (Intel Xeon).", "Together these used 55 vCPU-minutes."]}}